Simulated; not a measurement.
{"formula": "MoS2", "space_group": "P6_3/mmc", "property": "point defect", "of": {"defect": "interstitial Cr"}, "method": {"name": "HSE06 supercell at one k-point, with the atoms relaxed from where r²SCAN+rVV10 left them after a search in PBEsol, and corrected for its size, with r²SCAN+rVV10's changes of energy in a larger supercell of 114 atoms", "program": "VASP 6.6.1, with our DFT code for the band gap and the permittivities, our DFT code for the step to the valence-band top and the gap's change on relaxing, and pydefect 0.10.1 for the correction", "known_error": "Twelve levels of V to Ni in five semiconductors, none an oxide or halide, lay 0.2 eV too near the valence band on average and up to 0.75; those tests had no larger supercell and no relaxation in the hybrid. This method failed a later check on impurities of many sorts, though it would have passed without the cases in Ge. It missed 11 of 52 measured levels, and we allowed at most a fifth. With each missed one put at a band edge, it was off by 17% of the gap on average, and a guess of mid-gap by 24%. That leaves out 54 more, which it hadn't settled or hadn't been run for. Of the 33 in hosts other than Ge it missed 2, and was off by 9%, against that guess's 24%. Any check of this hybrid's levels against measurement, here or in the notes, used r²SCAN's step from the supercell's highest filled level to the valence-band top. None was repeated with the hybrid's own step, which is used here. That step is calculated in our DFT code, and is taken to be the same in VASP."}, "notes": ["Charges from +4 to −4 were calculated, in a supercell of 54 atoms whose images lie 9.5 Å apart. There, at one mean-value k-point, away from Γ, VASP relaxed 47 defect structures with PBEsol, and then, with r²SCAN+rVV10, the best at each charge that the defect held. A relaxation stops, often at its first step in the second functional, once it is predicted to gain under 4 meV more in the first or 8 meV in the second, and that gain is counted. One that runs out of steps may have up to 50 meV left. The size correction (after Kumagai and Oba) uses a static permittivity of 5.8 to 14.8 by axis.", "Only its likeliest places were calculated, so a lower one may have been missed. Only the nearest neighbours are listed, so longer bonds may be left out."], "caution": "Some of these results are doubtful; see the notes after them.", "structure": {"cell": {"a": 3.173, "c": 12.435}, "sites": [["Mo", "2c", "1/3", "2/3", 0.25], ["S", "4f", "1/3", "2/3", 0.6249]], "relaxed_in": "r²SCAN+rVV10", "starting_structure": "a measured one from the Crystallography Open Database"}, "values": {"host_band_gap_eV": 1.33, "stable_charges": [2, 1, 0], "further_charges_may_be_stable": true, "transition_levels": [{"charges": "+2/+1", "above_valence_band_eV": 0.29, "below_conduction_band_eV": 1.04}, {"charges": "+1/0", "above_valence_band_eV": null, "below_conduction_band_eV": null}], "capture_of_a_carrier": {"charge_before": 2, "captures": "electron", "zero_phonon_line_eV": 1.04, "relaxation_energy_eV": 0.07, "mean_phonon_energy_meV": null, "huang_rhys_factor": null, "classical_barrier_to_nonradiative_capture_eV": null, "emission_peak_if_radiative_eV": 0.97, "emission_width_at_300_K_eV": 0.14}}, "ground_state": {"method": "r²SCAN+rVV10", "program": "our DFT code", "energy_above_hull_meV_per_atom": 0, "magnetic_order": "none"}, "notes_on_the_results": {"notes": ["VASP then relaxed the perfect cell and eight of the defect's structures in HSE06, on the same lattice but without dispersion forces. The perfect cell's atoms moved by up to 0.02 Å, which gained 0.19 eV, and the defect's structures were given the same moves beforehand. The valence-band top is the perfect cell's highest level, moved by HSE06's own step from its k-point to the true top. The gap of 1.33 eV is HSE06's by our DFT code on r²SCAN's structure, less the 0.14 eV by which relaxing narrowed it in the crystal's own cell. The step from the perfect cell's highest filled level to the valence-band top is 0.36 eV, by two HSE06 runs in our DFT code: the relaxed perfect supercell at its one k-point, and the crystal's own cell on a k-mesh, with its atoms given that part of the supercell's moves which keeps the crystal's symmetry. Having only one k-point shifts that level, usually downwards through the exact exchange, and counting the step from it cancels that error.", "With r²SCAN+rVV10, VASP also relaxed the states that are stable or nearly so in a larger supercell, of 114 atoms whose images lie 13.8 Å apart, and corrected them likewise. That changed their energies by +0.25 eV at +2, +0.06 eV at +1, −0.01 eV at 0 and −0.01 eV at −1. HSE06 wasn't run in that cell, and its energies at those charges are given the same changes. A still larger cell might move a level by up to as much again, either way.", "Not every state passed its checks in the larger supercell: at a charge of +3, a carrier that was held in the first cell didn't stay localised there. So that cell gives no settled energy at a charge of +3. Any figure for that charge is only rough, and takes its change from the nearest states that passed, as +0.25 eV at +3.", "As the Fermi level rises through the gap, the defect's charge goes from +2 to +1, then 0. (+2/+1) lies 0.29 eV above the valence-band top and 1.04 eV below the conduction-band bottom. (+1/0) isn't settled: at a charge of 0, a further electron may well be held like the one before it, but this method can't show by how much. It isn't known whether the defect can turn negative.", "At a charge of +2, with four unpaired electrons and 91% of the atoms' spin on one Cr, it has 6 S at 2.42 to 2.50 Å. At a charge of +1, with five unpaired electrons and 81% of the atoms' spin on one Cr, it has 6 S at 2.47 Å.", "In HSE06 some of the charge is in a band at a charge of +3, so that state is left out.", "The defect's own relaxation in HSE06 gained 0.02 eV at +2, 0.01 eV at +1, 0.08 eV at 0, 0.25 eV at −1, 0.18 eV at −2 and 0.05 eV at −4.", "At a charge of +2 the defect can capture an electron from the conduction-band bottom, which frees 1.04 eV. The atoms then move, by 1.6 amu^½ Å in mass-weighted distance, and give 0.07 eV to phonons, so the emission peaks at 0.97 eV. They relax too little within the cell for the phonons' energy to be told from noise, but by a classical estimate the band is 0.14 eV wide at half its height at 300 K. As it came, that energy is 29 meV, for a Huang–Rhys factor of 2.4, which is only for information. The two states' parabolas cross 3.5 eV up, which is the classical barrier to capture without light. Any error in HSE06's gap passes into these energies. This isn't the light of a transition within Cr's own d or f shells, which wasn't calculated. With so little relaxation the barrier can't be told from noise either. In our one test, HSE06 put the emission of C in GaN 0.6 eV too low.", "Where Cr has a partly filled d or f shell, its levels are less sure, since its starting structures and spins come from semilocal functionals, and a hybrid too can misplace such a shell. That near the valence-band top, and at so high a charge, (+2/+1) may not lie in the gap at all, given the error of the correction for the cell's size.", "These further numbers aren't settled. By HSE06's own states, at +3, +2, +1, 0, −1, −2 and −4, (+1/0) lies 0.20 eV inside the conduction band.", "The remaining notes are on the crystal's structure and ground state.", "At its size, the gap in r²SCAN+rVV10 is typically 20 to 40% too narrow, by our tests, and can be under half the real one."]}, "run_times": {"this_property": ["Our DFT code, r²SCAN single point, 2 runs (6 atoms): 4 s (98 k-points) and 9 s (432 k-points) on 4 vCPUs (Intel Xeon).", "Our DFT code, r²SCAN single point with band energies, 4 runs (6 atoms): from 7 s (98 k-points, bands at 8 k-points) to 11 s (98 k-points, bands at 79 k-points) on 4 vCPUs (Intel Xeon), summing to 34 s.", "Our DFT code, HSE06 single point with band energies (6 atoms, 243 k-points, bands at 4 k-points): 47 s on 16 vCPUs (Intel Xeon).", "Our DFT code, r²SCAN DFPT Γ-point phonons, permittivity and Born charges with their ground state (6 atoms, 243 k-points, further k-points of its own for the field's response): 12 s on 16 vCPUs (Intel Xeon).", "pydefect, finite-size charge corrections, 66 runs: 2 to 4 s each on 4 vCPUs, summing to 2.7 min.", "Our DFT code, HSE06 single point of the perfect supercell for the step to the valence-band top (54 atoms, 1 k-point): 14 s on 16 vCPUs (Intel Xeon).", "Our DFT code, HSE06 single point with band edges, on the relaxed atoms, for the step to the valence-band top (6 atoms, 162 k-points): 8 s on 16 vCPUs (Intel Xeon).", "Our DFT code, HSE06 single point with band edges for the step to the valence-band top (6 atoms, 162 k-points): 7 s on 16 vCPUs (Intel Xeon).", "Its runs, timed or not, include those on the perfect crystal, and the semilocal search for the defect's structures."]}}